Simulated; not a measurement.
{"formula": "TiCoP", "space_group": "Pnma", "property": "Seebeck coefficient against doping and temperature", "of": {"carriers": "electrons"}, "method": {"name": "Boltzmann equation at a constant relaxation time, on HSE06's bands with spin–orbit coupling, as our own script fitted them to its levels and r²SCAN's", "program": "The DFT code and BoltzTraP2 26.3.1", "known_error": "In our tests on five undoped semimetals at 300 K, it had the wrong sign in two, and missed the measured coefficients by 8 to 79 μV/K, while it gave another, Fe₂VAl, a false gap of about 1 eV. In later tests with the DFT code on ScAs and WSi₂, whose bands overlap by over 1 eV, it had the right signs, and missed their small coefficients by up to 7 μV/K. Our only test on a doped crystal whose bands overlap by over 0.1 eV in r²SCAN was Cu₃SbSe₄, which is really a semiconductor, and there it missed measured coefficients by up to 370 μV/K."}, "notes": ["BoltzTraP2 interpolated the bands from 721 k-points that symmetry leaves distinct, and misses further points near the edges by about 2 meV.", "Each mass is that of one parabolic band with as many electrons and the same conductivity or Seebeck coefficient. Those are of the electrons alone, and count the undoped crystal's own among them.", "The values without an axis are for grains of all orientations side by side.", "While one sign of carrier conducts, the coefficient depends on how the relaxation time changes with energy, and not on its length. The second set of values has scattering in proportion to the density of states, which in doped crystals missed measurements by more, nearly always falling short, and sometimes had the wrong sign. Among undoped semimetals it had the measured sign in CoSi, NbP, NbAs, TaAs and ScAs, but on r²SCAN's bands not in Fe₂VAl.", "Doping only moves the Fermi level in the static crystal's bands, which is crude at 10²¹ per cm³. Phonon drag and polarons are left out, and whether the crystal can be so doped or so heated isn't calculated."], "caution": "Some of these results are doubtful; see the notes after them.", "structure": {"cell": {"a": 6, "b": 3.533, "c": 6.788}, "sites": [["Ti", "4c", 0.0234, 0.25, 0.179], ["Co", "4c", 0.1388, 0.25, 0.5626], ["P", "4c", 0.2678, 0.25, 0.8794]], "relaxed_in": "r²SCAN", "starting_structure": "a calculated one from the Materials Project"}, "values": {"net_doping_per_cm3": [1e+18, 1e+19, 1e+20, 1e+21], "seebeck_coefficient_microvolt_per_K": {"300 K": [-10, -10, -15, -30], "600 K": [-15, -16, -22, -46], "900 K": [-18, -18, -22, -48]}, "seebeck_coefficient_with_scattering_by_density_of_states_microvolt_per_K": {"300 K": [-34, -33, -31, -13], "600 K": [-53, -53, -51, -24], "900 K": [-54, -54, -52, -29]}, "seebeck_coefficient_by_axis_microvolt_per_K": {"a": {"300 K": [23, 23, 23, -25], "600 K": [29, 29, 26, -26], "900 K": [20, 20, 16, -25]}, "b": {"300 K": [-13, -14, -22, -34], "600 K": [-19, -20, -28, -54], "900 K": [-20, -20, -26, -55]}, "c": {"300 K": [-36, -37, -39, -26], "600 K": [-44, -44, -48, -45], "900 K": [-39, -40, -43, -49]}}, "conductivity_over_relaxation_time_1e18_per_ohm_m_s": {"300 K": [26, 26, 26, 46], "600 K": [31, 31, 32, 46], "900 K": [38, 38, 39, 48]}, "conductivity_over_relaxation_time_by_axis_1e18_per_ohm_m_s": {"a": {"300 K": [23, 23, 22, 21], "600 K": [23, 23, 23, 22], "900 K": [25, 25, 25, 25]}, "b": {"300 K": [30, 30, 32, 65], "600 K": [40, 40, 41, 65], "900 K": [52, 52, 53, 68]}, "c": {"300 K": [24, 24, 26, 53], "600 K": [30, 31, 32, 51], "900 K": [38, 38, 39, 50]}}, "undoped_seebeck_coefficient_microvolt_per_K": {"300 K": -10, "600 K": -15, "900 K": -18}, "undoped_seebeck_coefficient_with_scattering_by_density_of_states_microvolt_per_K": {"300 K": -34, "600 K": -53, "900 K": -54}, "undoped_seebeck_coefficient_by_axis_microvolt_per_K": {"a": {"300 K": 23, "600 K": 29, "900 K": 20}, "b": {"300 K": -13, "600 K": -19, "900 K": -20}, "c": {"300 K": -36, "600 K": -44, "900 K": -39}}, "undoped_conductivity_over_relaxation_time_1e18_per_ohm_m_s": {"300 K": 26, "600 K": 31, "900 K": 38}, "undoped_conductivity_over_relaxation_time_by_axis_1e18_per_ohm_m_s": {"a": {"300 K": 23, "600 K": 23, "900 K": 25}, "b": {"300 K": 30, "600 K": 40, "900 K": 52}, "c": {"300 K": 24, "600 K": 30, "900 K": 38}}, "undoped_carriers_of_each_sign_per_cm3": {"300 K": 2.3e+20, "600 K": 3.6e+20, "900 K": 5.7e+20}, "fermi_level_above_the_conduction_band_bottom_eV": {"300 K": [0.17, 0.17, 0.19, 0.33], "600 K": [0.19, 0.19, 0.2, 0.32], "900 K": [0.21, 0.21, 0.22, 0.32]}, "conductivity_mass_in_electron_masses": {"300 K": [0.38, 0.38, 0.4, 0.61], "600 K": [0.48, 0.48, 0.5, 0.66], "900 K": [0.61, 0.61, 0.62, 0.75]}, "seebeck_mass_in_electron_masses": {"300 K": [0.87, 0.87, 0.9, 1.0], "600 K": [0.97, 0.97, 0.98, 1.0], "900 K": [1.0, 1.0, 1.0, 1.0]}, "highest_power_factor_over_relaxation_time_1e10_W_per_m_K2_s": {"300 K": 4.3, "600 K": 9.7, "900 K": 11}, "doping_at_that_power_factor_per_cm3": {"300 K": 8e+20, "600 K": 1e+21, "900 K": 1e+21}, "seebeck_coefficient_at_that_power_factor_microvolt_per_K": {"300 K": -32, "600 K": -46, "900 K": -48}, "overlap_of_these_bands_eV": 0.28}, "ground_state": {"method": "r²SCAN", "program": "dft", "energy_above_hull_meV_per_atom": 0, "magnetic_order": "none"}, "notes_on_the_results": {"notes": ["The bands are r²SCAN's, corrected by a fit to HSE06's own levels at 54 k-points. Near the edges the fit misses a point that is left out of it by about 17 meV, on average.", "The bands have an overlap of 0.28 eV, against an overlap of 0.21 eV in r²SCAN with spin–orbit coupling. A narrow gap or an overlap can change much with the method, and these results with it. HSE06 was made self-consistent on a thin k-mesh, which can widen a narrow gap by about 0.05 eV.", "Within 0.3 eV of their bottom, the conduction bands have minima at a point near k = (0.32, 0, 0.38) (4 valleys). Here k is in the reciprocal axes of the conventional cell. Near the valence band's top the fit misses one of HSE06's own levels by 37 meV. Valleys with a barrier of under 15 meV between them count as one.", "If the real crystal has a gap, even HSE06 may leave it too narrow or closed, since the structure was relaxed without one, which can move the bonds that set it.", "The undoped crystal's own electrons and holes change the coefficient by 10 μV/K or more up to 10²⁰ per cm³ at 300 K, up to 10²¹ at 600 K and up to 10²¹ at 900 K, and the second set's often at heavier doping and lower temperature too. Those values hang on the overlap, and on giving electrons and holes the same relaxation time.", "The undoped values hang on the overlap, and the coefficient above all on the assumption that electrons and holes have the same relaxation time.", "The highest power factor is sought among the dopings of 10¹⁷ to 10²¹ per cm³ that give the coefficient the carriers' own sign, and leave the Fermi level within 0.5 eV of the overlap. At 600 and 900 K it is still rising at one of those limits. At 300, 600 and 900 K its coefficient is under 100 μV/K in size, so the carriers' own conduction of heat would leave a poor thermoelectric."]}, "run_times": {"this_property": ["r²SCAN+SOC single point with band energies, 13 runs (12 atoms, 360 k-points): from 23 s (bands at 4 k-points) to 41 s (bands at 82 k-points) on 16 vCPUs (AMD EPYC), summing to 7.2 min.", "Gaussian-process model of a hybrid's correction to the bands, 4 runs: 3 to 4 s each on 4 vCPUs (Intel Xeon), summing to 14 s.", "HSE06+SOC single point with band energies, 4 runs (12 atoms, 45 k-points, light settings): from 7.8 min (bands at 9 k-points) to 15 min (bands at 12 k-points) on 16 vCPUs (AMD EPYC), summing to 40 min.", "BoltzTraP2, band interpolation and Boltzmann transport (12 atoms, 12 bands, 721 irreducible k-points): 29 s on 4 vCPUs (Intel Xeon).", "BoltzTraP2, band interpolation and search for valleys (12 atoms, 12 bands, 721 irreducible k-points): 24 s on 4 vCPUs (Intel Xeon).", "Together these used 13 vCPU-hours."]}}